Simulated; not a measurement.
{"formula": "HfZr2Ni3PdAs4", "space_group": "Pm", "property": "orbital make-up of the electronic states", "method": {"name": "r²SCAN, with Löwdin's projections of the states", "program": "our DFT code", "known_error": "In our tests on 61 crystals, our DFT code and VASP agreed within 0.05 eV on a centre and 1 point on a share nine times in ten, but another choice of orbitals often changes a share by 10 to 60% of itself, and typically moves a centre by 0.1 eV, or by 0.3 for an early metal's d and 0.7 for a metal's p."}, "notes": ["Our DFT code projects the states on free atoms' orbitals, made orthogonal by Löwdin's method, and our own script averages over energy, so counts and shares are approximate.", "A shell's centre is the mean energy of the middle 80% of its filled states, over all its element's atoms, and its marks are the means around their 10% and 90% points. Its count includes its share of the bonds, so a formally empty shell has one too.", "Energies are from the Fermi level, and states are counted down to −12 eV, or −17 for Hf 5d, Zr 4d, As 4s and As 4p. A shell may have gaps between its marks, so its centre is a mean and needn't be a level. Weight in a distant band can pull a mark far out, and the centre too.", "Densities of states are of both spins, and are converged to about 5%, except beside narrow peaks and in dips. Those at the Fermi level are averaged over about 0.1 eV, so beside a steep edge they take in its tail.", "The rest of the states lies in shells that aren't named, such as most elements' outer s, or in no orbital, as between the atoms. Most metals' empty p shells aren't projected on, so their neighbours' counts and shares take in part of that weight.", "These states are calculated without spin–orbit coupling, which would split Hf 5d."], "values": {"filled_shells": {"Hf 5d": {"electrons_per_atom": 3.1, "centre_eV": -3.26, "lower_mark_eV": null, "upper_mark_eV": -0.8}, "Zr 4d": {"electrons_per_atom": 3.1, "centre_eV": -3.07, "lower_mark_eV": -7.8, "upper_mark_eV": -0.8}, "Ni 3d": {"electrons_per_atom": 8.9, "centre_eV": -2.25, "lower_mark_eV": -4.1, "upper_mark_eV": -1.0}, "Pd 4d": {"electrons_per_atom": 9.1, "centre_eV": -4.02, "lower_mark_eV": -5.7, "upper_mark_eV": -2.0}, "As 4s": {"electrons_per_atom": 1.5, "centre_eV": -12.24, "lower_mark_eV": -13.1, "upper_mark_eV": -8.3}, "As 4p": {"electrons_per_atom": 3.8, "centre_eV": -4.4, "lower_mark_eV": -6.5, "upper_mark_eV": -1.4}}, "states_at_the_fermi_level_per_eV_per_atom": 0.16, "mean_states_per_eV_per_atom_in_ranges_from_the_fermi_level": {"−1.5 to 0 eV": 0.62, "−0.3 to 0 eV": 0.16, "0 to 0.3 eV": 0.43, "0 to 1.5 eV": 0.49}, "shares_at_the_fermi_level_percent": {"Ni 3d": 31, "Zr 4d": 30, "As 4p": 15, "Hf 5d": 13, "Pd 4d": 4, "As 4s": 1, "the rest": 5}, "states_at_the_fermi_level_per_eV_per_atom_of_its_element": {"Hf 5d": 0.23, "Zr 4d": 0.26, "Ni 3d": 0.18, "Pd 4d": 0.068, "As 4s": 0.006, "As 4p": 0.067}}, "structure": {"cell": {"a": 6.477, "b": 3.847, "c": 7.272, "beta": 91.26}, "sites": [["Hf", "1a", 0, 0, 0], ["Zr", "1a", 0.4913, 0, 0.8584], ["Zr", "1b", 0.5502, 0.5, 0.4772], ["Ni", "1a", 0.4063, 0, 0.2259], ["Ni", "1a", 0.8767, 0, 0.6175], ["Ni", "1b", 0.6604, 0.5, 0.1121], ["Pd", "1b", 0.1682, 0.5, 0.7287], ["As", "1a", 0.2543, 0, 0.5236], ["As", "1a", 0.7856, 0, 0.2973], ["As", "1b", 0.2807, 0.5, 0.0777], ["As", "1b", 0.7814, 0.5, 0.7986]], "relaxed_in": "r²SCAN", "starting_structure": "a calculated one from the Open Quantum Materials Database"}, "ground_state": {"method": "r²SCAN", "program": "our DFT code", "energy_above_hull_meV_per_atom": 42, "magnetic_order": "none"}, "notes_on_the_results": {"notes": ["Part of Hf 5d lies far down, among the s bands, which pull its lower mark down to −8.7 eV, so that isn't given as a value.", "Within 1.5 eV of the Fermi level the density of states, per eV and atom and averaged over about 0.1 eV, is highest (1.05) at −0.70 eV. Within 1.5 eV of the Fermi level it is lowest (0.14) at −0.05 eV."]}, "run_times": {"this_property": ["Our DFT code, r²SCAN single point with density of states (11 atoms, 270 k-points, 1,530-point k-mesh for the density of states): 88 s on 16 vCPUs (AMD EPYC)."]}}